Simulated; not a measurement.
{"material": "amorphous SiO₂/largely crystalline HfO₂ with an oxide layer of 75% Lu and 25% Ge", "family": "dipole layers between amorphous silica and largely crystalline hafnia", "design": {"dopant": "Ge", "codopant": "Lu", "share": 75}, "added_cations_1e14_per_cm2": {"Ge": 1.81, "Lu": 5.44}, "method": "Learned potentials made this structure. NEP89 quenched the two films, and PET-MAD relaxed them, and then, with every mass set to 25 u, melted the middle of the stack at 5000 K, held it at 3200 K for 4.5 ps, cooled it to 1400 K in 9 ps and then to 100 K, and relaxed it. r²SCAN at 500 eV (PAW, Γ point, dipole correction) then relaxed it for up to 12 steps, towards 0.12 eV/Å. Atoms tagged 0 stayed where the potentials put them, and those tagged 2 moved as one body. The undoped stacks' and crystalline oxides' values were calculated beforehand in the DFT code, with the same PAW files. A threshold shift is the vacuum step of a blank, which is the same stack with a layer of HfO₂, less this stack's.", "check_against_measurements": "This method missed its check: for six elements, differences between mean shifts were 0.32 V off, where 0.25 was allowed and predicting no change gives 0.44. That supports a large change's direction, and not its size. The other quantities are unchecked. No measured shift was compared for Ge. No measured shift was compared for Lu.", "limits": "There is no silicon channel, gate metal or fixed charge, and the layer was put at the interface by hand. The potentials have no explicit long-range electrostatics. PET-MAD's energies favour large dipoles more than r²SCAN's do, so it probably exaggerates differences between layers. The slab's free faces can set its gap. The melt's height is fixed by an assumed volume for each oxide, which the added thickness mostly repeats.", "note": "This is one small glass. Its step scatters from glass to glass by 0.6 to 1.2 V, depending on the layer, so only the mean of many is a prediction. A state's shares are as the DFT code divides it among the atoms, and another division would give other shares.", "zero_of_the_shifts": "The blank only adds HfO₂ to HfO₂, which should shift nothing, yet its vacuum step lies 0.26 ± 0.05 V from that of the stack with no layer, for an unknown cause. So the zero of these shifts is unsure by about that much, and those from the blank were mostly more negative than the measured ones. This layer's mean shift is negative from the blank and positive from the stack with no layer, so the calculation doesn't show which way it moves a threshold.", "threshold_shift_of_all_cells_V": {"mean": -0.256, "standard_error": 0.082, "cells": 127, "mean_from_the_stack_with_no_layer": 0.015}, "r2SCAN": {"vacuum_step_hafnia_less_silica_eV": -1.706, "slab_gap_eV": 3.596, "highest_filled_state_shares": {"O": 0.91, "Si": 0.0, "Hf": 0.0, "Lu": 0.07, "Ge": 0.02}, "lowest_empty_state_shares": {"O": 0.49, "Si": 0.01, "Hf": 0.28, "Lu": 0.03, "Ge": 0.2}, "threshold_shift_V": -0.218, "largest_force_left_eV_per_angstrom": 0.112, "dopants": {"Ge": {"effective_coordination_number": 3.98, "oxygen_bond_angstrom": 1.768, "share_of_its_oxygens_on_Si": 0.12, "share_of_its_oxygens_on_Hf": 0.5}, "Lu": {"effective_coordination_number": 5.47, "oxygen_bond_angstrom": 2.23, "share_of_its_oxygens_on_Si": 0.37, "share_of_its_oxygens_on_Hf": 0.63}}, "Si_O_Si_bridges": 43, "oxygens_on_one_Si": 10, "O_O_bonds": 0}, "structure_from_the_learned_potentials": {"cell_angstrom": [10.5, 10.5, 29.0], "elements": "O O O O O Si O Si O O O O Si O Si O Si O Si O O O O Si O Si Si Si O Si O O O Si O Si Si O Si Si O O Si O O Si O Si O O O O O O O Si Si O O O O Si O O O O O O Si O O Si O O O O Hf O Hf Hf Hf Hf O O O O O O O Hf O O O O O O Hf O Hf Hf O O O O O O Hf O O O O Hf O Hf O O O Hf O Hf O O O O Hf O O O O O Hf Hf Hf O O Hf Hf O O Hf O Hf Hf Hf O O O Lu O O O O Lu Lu O Lu Lu O O Lu O O O Ge Ge", "tags": "111010001010100110011111111010010001111111010010001100111010000001000010112111222221212221211121221211112122112121212222221122122212111112112112111111111111111111111", "positions_angstrom": [[3.905, 1.993, 10.156], [2.556, 7.758, 9.965], [6.058, 5.907, 11.686], [7.817, 4.798, 8.022], [3.495, 6.039, 11.786], [1.522, 1.25, 6.271], [5.402, 3.393, 7.765], [4.64, 0.647, 6.402], [6.288, 0.8, 16.173], [2.52, 8.545, 5.451], [4.342, 4.775, 9.765], [1.077, 5.396, 6.752], [4.312, 0.57, 9.448], [9.558, 6.74, 7.983], [8.636, 4.002, 6.866], [9.531, 1.001, 9.508], [2.703, 7.506, 11.565], [3.071, 0.876, 6.157], [10.462, 2.067, 8.625], [3.627, 8.72, 12.184], [1.416, 7.219, 12.42], [7.76, 6.707, 9.982], [5.803, 3.218, 15.819], [4.094, 10.033, 12.986], [8.723, 2.945, 11.008], [9.153, 1.142, 13.998], [6.428, 9.914, 11.494], [1.106, 8.886, 6.168], [0.196, 5.649, 14.708], [4.436, 5.568, 5.77], [0.708, 10.421, 5.708], [0.587, 2.957, 9.859], [4.964, 9.688, 5.769], [10.241, 6.297, 6.564], [1.336, 2.779, 5.666], [7.071, 2.196, 15.659], [4.737, 5.092, 11.298], [5.264, 10.145, 10.39], [3.644, 2.476, 11.717], [8.876, 1.338, 10.995], [7.26, 8.434, 17.684], [9.694, 5.105, 9.886], [2.011, 4.146, 6.298], [9.616, 0.935, 12.414], [1.316, 8.785, 7.795], [4.153, 4.334, 8.25], [2.39, 3.072, 12.533], [5.995, 3.208, 6.241], [0.04, 7.7, 5.786], [4.352, 5.691, 7.391], [3.637, 1.01, 12.463], [7.482, 0.546, 11.115], [7.597, 3.036, 6.135], [9.241, 5.176, 5.896], [2.931, 10.247, 9.303], [10.088, 3.868, 10.822], [7.374, 6.854, 11.556], [9.753, 3.099, 7.607], [8.38, 6.494, 12.778], [5.626, 4.54, 5.376], [3.855, 8.33, 7.69], [4.02, 8.399, 6.06], [4.667, 7.1, 5.324], [5.421, 1.825, 5.637], [1.115, 1.322, 7.816], [7.027, 8.438, 11.623], [2.792, 3.655, 7.651], [5.012, 0.698, 7.987], [2.661, 8.774, 8.712], [3.067, 4.83, 5.256], [4.793, 3.62, 11.99], [8.626, 5.834, 8.952], [3.284, 10.157, 14.376], [2.133, 3.045, 19.722], [2.151, 2.022, 23.743], [5.878, 3.093, 19.258], [3.926, 9.328, 19.693], [4.039, 0.027, 17.967], [7.401, 8.42, 23.316], [2.149, 5.833, 22.22], [0.4, 8.421, 23.318], [0.401, 3.169, 23.318], [7.401, 6.947, 21.928], [9.197, 0.296, 20.133], [0.4, 9.671, 21.733], [0.314, 0.279, 18.186], [0.401, 1.698, 21.928], [5.652, 7.275, 23.742], [0.401, 4.421, 21.735], [3.342, 9.497, 16.291], [9.148, 9.714, 23.689], [3.82, 8.028, 18.038], [2.107, 5.575, 20.013], [2.605, 7.618, 15.947], [9.149, 2.022, 23.742], [0.412, 2.789, 17.854], [3.901, 8.42, 23.319], [7.399, 1.697, 21.928], [5.591, 1.376, 18.214], [5.65, 5.833, 22.22], [7.512, 5.625, 18.116], [2.178, 0.652, 16.356], [5.559, 5.504, 20.04], [3.851, 2.651, 17.822], [2.15, 7.273, 23.744], [2.142, 8.23, 19.907], [5.649, 0.584, 22.217], [9.15, 7.273, 23.743], [5.496, 0.399, 20.027], [9.101, 8.288, 19.582], [3.898, 4.419, 21.737], [0.369, 9.34, 19.611], [7.4, 9.67, 21.732], [4.098, 4.164, 16.177], [3.898, 9.67, 21.735], [7.45, 0.536, 18.367], [2.148, 9.715, 23.692], [2.15, 0.584, 22.218], [0.401, 6.948, 21.929], [9.15, 0.585, 22.217], [5.65, 2.024, 23.743], [5.65, 4.465, 23.694], [5.713, 8.341, 19.868], [9.24, 5.527, 20.124], [7.4, 3.169, 23.318], [3.9, 1.697, 21.929], [0.396, 5.463, 17.877], [3.9, 6.946, 21.932], [7.398, 4.42, 21.735], [2.147, 4.464, 23.695], [7.459, 4.435, 19.657], [9.15, 5.834, 22.219], [7.44, 9.424, 19.613], [5.061, 8.508, 15.359], [9.03, 3.077, 19.59], [2.048, 1.508, 18.251], [3.882, 4.091, 19.568], [9.15, 4.463, 23.691], [2.232, 0.312, 19.949], [9.231, 1.515, 18.384], [5.651, 9.715, 23.691], [0.366, 4.268, 19.537], [2.079, 6.857, 18.339], [3.9, 3.169, 23.319], [8.56, 7.418, 15.539], [0.133, 4.349, 12.206], [5.279, 5.987, 16.308], [7.25, 9.195, 15.628], [5.723, 10.104, 12.981], [8.319, 2.453, 16.741], [3.54, 5.219, 17.923], [8.421, 4.649, 15.234], [9.14, 7.021, 17.738], [2.039, 1.67, 14.328], [3.608, 5.512, 14.521], [1.692, 5.254, 13.215], [10.246, 3.813, 15.912], [7.769, 2.041, 14.195], [0.576, 8.102, 17.927], [5.745, 6.854, 18.257], [10.438, 1.982, 14.639], [2.36, 3.408, 15.44], [8.824, 10.277, 14.768], [4.17, 6.946, 15.359], [8.968, 6.085, 14.43]]}, "structure_after_r2SCAN": {"cell_angstrom": [10.5, 10.5, 29.0], "elements": "O O O O O Si O Si O O O O Si O Si O Si O Si O O O O Si O Si Si Si O Si O O O Si O Si Si O Si Si O O Si O O Si O Si O O O O O O O Si Si O O O O Si O O O O O O Si O O Si O O O O Hf O Hf Hf Hf Hf O O O O O O O Hf O O O O O O Hf O Hf Hf O O O O O O Hf O O O O Hf O Hf O O O Hf O Hf O O O O Hf O O O O O Hf Hf Hf O O Hf Hf O O Hf O Hf Hf Hf O O O Lu O O O O Lu Lu O Lu Lu O O Lu O O O Ge Ge", "tags": "111010001010100110011111111010010001111111010010001100111010000001000010112111222221212221211121221211112122112121212222221122122212111112112112111111111111111111111", "positions_angstrom": [[3.893, 2.021, 10.061], [2.548, 7.716, 9.912], [6.04, 5.849, 11.653], [7.817, 4.798, 8.022], [3.468, 6.03, 11.74], [1.522, 1.25, 6.271], [5.402, 3.393, 7.765], [4.64, 0.647, 6.402], [6.086, 0.737, 15.879], [2.52, 8.545, 5.451], [4.316, 4.757, 9.763], [1.077, 5.396, 6.752], [4.271, 0.57, 9.415], [9.558, 6.74, 7.983], [8.636, 4.002, 6.866], [9.519, 0.956, 9.422], [2.661, 7.469, 11.503], [3.071, 0.876, 6.157], [10.462, 2.067, 8.625], [3.571, 8.685, 12.123], [1.33, 7.166, 12.284], [7.679, 6.731, 9.88], [5.59, 3.142, 15.513], [4.035, 10.024, 12.878], [8.584, 2.874, 10.865], [8.995, 1.085, 13.825], [6.358, 9.876, 11.438], [1.106, 8.886, 6.168], [0.097, 5.677, 14.576], [4.436, 5.568, 5.77], [0.708, 10.421, 5.708], [0.52, 2.949, 9.885], [4.964, 9.688, 5.769], [10.241, 6.297, 6.564], [1.336, 2.779, 5.666], [6.87, 2.135, 15.38], [4.7, 5.064, 11.292], [5.176, 10.12, 10.372], [3.594, 2.471, 11.615], [8.807, 1.272, 10.869], [7.02, 8.361, 17.413], [9.635, 5.115, 9.956], [2.011, 4.146, 6.298], [9.566, 0.886, 12.276], [1.316, 8.785, 7.795], [4.153, 4.334, 8.25], [2.283, 3.038, 12.341], [5.995, 3.208, 6.241], [0.04, 7.7, 5.786], [4.352, 5.691, 7.391], [3.617, 1.0, 12.332], [7.437, 0.45, 10.995], [7.597, 3.036, 6.135], [9.241, 5.176, 5.896], [2.887, 10.254, 9.295], [9.949, 3.802, 10.821], [7.313, 6.832, 11.451], [9.753, 3.099, 7.607], [8.406, 6.487, 12.581], [5.626, 4.54, 5.376], [3.855, 8.33, 7.69], [4.02, 8.399, 6.06], [4.667, 7.1, 5.324], [5.421, 1.825, 5.637], [1.115, 1.322, 7.816], [6.902, 8.388, 11.587], [2.792, 3.655, 7.651], [5.012, 0.698, 7.987], [2.661, 8.774, 8.712], [3.067, 4.83, 5.256], [4.735, 3.592, 11.982], [8.626, 5.834, 8.952], [3.144, 10.171, 14.209], [1.926, 2.965, 19.456], [1.928, 1.937, 23.442], [5.665, 3.02, 18.935], [3.717, 9.244, 19.404], [3.852, -0.078, 17.661], [7.178, 8.335, 23.015], [1.926, 5.748, 21.92], [0.177, 8.336, 23.018], [0.178, 3.084, 23.017], [7.178, 6.862, 21.627], [8.967, 0.217, 19.839], [0.177, 9.586, 21.433], [0.084, 0.209, 17.911], [0.178, 1.613, 21.628], [5.428, 7.19, 23.441], [0.178, 4.336, 21.435], [3.064, 9.392, 16.057], [8.925, 9.629, 23.389], [3.608, 7.93, 17.768], [1.876, 5.495, 19.728], [2.386, 7.487, 15.697], [8.926, 1.937, 23.441], [0.196, 2.715, 17.618], [3.678, 8.334, 23.019], [7.176, 1.612, 21.627], [5.374, 1.291, 17.904], [5.427, 5.748, 21.919], [7.305, 5.551, 17.841], [1.92, 0.558, 16.111], [5.338, 5.419, 19.749], [3.632, 2.554, 17.541], [1.927, 7.188, 23.444], [1.924, 8.15, 19.618], [5.426, 0.499, 21.917], [8.927, 7.188, 23.443], [5.276, 0.332, 19.729], [8.884, 8.215, 19.285], [3.675, 4.334, 21.436], [0.154, 9.259, 19.314], [7.177, 9.585, 21.432], [3.891, 4.078, 15.926], [3.675, 9.584, 21.434], [7.232, 0.449, 18.07], [1.925, 9.63, 23.392], [1.926, 0.499, 21.918], [0.178, 6.863, 21.628], [8.927, 0.5, 21.916], [5.427, 1.939, 23.442], [5.426, 4.38, 23.394], [5.496, 8.268, 19.609], [9.025, 5.447, 19.827], [7.177, 3.084, 23.018], [3.677, 1.612, 21.629], [0.173, 5.373, 17.591], [3.677, 6.861, 21.631], [7.175, 4.335, 21.434], [1.924, 4.379, 23.394], [7.237, 4.344, 19.361], [8.928, 5.749, 21.919], [7.22, 9.353, 19.318], [4.825, 8.424, 15.106], [8.799, 2.994, 19.31], [1.812, 1.44, 17.987], [3.668, 4.004, 19.28], [8.927, 4.378, 23.391], [2.019, 0.229, 19.656], [8.999, 1.44, 18.099], [5.428, 9.63, 23.391], [0.145, 4.187, 19.264], [1.859, 6.775, 18.052], [3.677, 3.084, 23.019], [8.382, 7.391, 15.309], [-0.084, 4.174, 12.27], [5.078, 5.894, 16.069], [7.021, 9.137, 15.36], [5.67, 10.086, 12.938], [8.084, 2.399, 16.486], [3.295, 5.121, 17.642], [8.303, 4.624, 15.002], [8.93, 6.944, 17.464], [1.816, 1.604, 14.096], [3.436, 5.404, 14.301], [1.549, 5.193, 13.067], [10.115, 3.796, 15.709], [7.604, 1.98, 13.932], [0.376, 8.039, 17.626], [5.549, 6.786, 17.996], [10.242, 1.91, 14.52], [2.116, 3.357, 15.206], [8.636, 10.215, 14.564], [3.97, 6.856, 15.124], [8.879, 6.065, 14.24]]}, "run_times": ["melt and quench of 2 cells with the learned potential PET-MAD, 64 runs (165 atoms): 2,014 to 6,081 s each on 4 vCPUs (AMD EPYC, Intel Xeon).", "r²SCAN relaxation, 128 runs (165 atoms): 111 to 1,196 s each on 16 vCPUs (AMD EPYC, Intel Xeon).", "HSE06 single point, 4 runs (165 atoms): 721 to 975 s each on 16 vCPUs (AMD EPYC, Intel Xeon)."]}